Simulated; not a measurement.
{"formula": "MgMn2Se3", "space_group": "Immm", "property": "infrared spectrum", "method": {"name": "r²SCAN, from the harmonic vibrations at Γ and the Born charges, with those charges from Berry phases, and with the electronic permittivity in PBEsol+U (U = 3.9 eV on Mn)", "program": "dft", "known_error": "In our tests of r²SCAN on 200 measured infrared and Raman lines of 41 crystals, half of the frequencies were within 1.6% and nine in ten within 7%, soft ones worst, but no intensity was compared with a measurement; none of those tests was on a magnet."}, "notes": ["By symmetry, the optical modes are 2Ag + 2B2g + 2B3g, seen in Raman spectra alone; and 3B1u + 3B2u + 3B3u, seen in infrared spectra alone.", "Only a few kinds of bond are examined in naming a mode's motion, so it may also stretch others.", "The magnetic order has less symmetry than the atoms, and the modes are averaged over its domains, so any splitting that it causes is left out.", "The lines are at their harmonic, transverse frequencies. Stability away from Γ wasn't calculated. Intensities are areas, averaged over directions and for a mole of the formula as it's written. A relative one has the largest as 100, and is null where symmetry forbids the line. Brackets give the direction of the field that is absorbed. Only the main shares of the kinetic energy are given.", "The remaining notes are on the crystal's structure and ground state.", "A non-collinear magnetic order, of which none was calculated, may be lower.", "r²SCAN can choose the wrong magnetic order, or give one to a crystal that really has none."], "caution": "Some of these results are doubtful; see the notes after them.", "values": {"infrared_active_lines": 9, "strongest_line_cm-1": 145, "its_intensity_km_per_mol": 522, "total_intensity_km_per_mol": 2318, "highest_polar_longitudinal_frequency_cm-1": 269, "lines": [{"frequency_cm-1": 88, "symmetry": "B3g", "relative_intensity": null, "raman_active": true, "kinetic_energy": "Mn 76%, Se 24%"}, {"frequency_cm-1": 94, "symmetry": "B2g", "relative_intensity": null, "raman_active": true, "kinetic_energy": "Mn 59%, Se 41%"}, {"frequency_cm-1": 101, "symmetry": "B3u (∥ a)", "relative_intensity": 0, "raman_active": false, "kinetic_energy": "Se 85%"}, {"frequency_cm-1": 106, "symmetry": "B2u (∥ b)", "relative_intensity": 12, "raman_active": false, "kinetic_energy": "Se 46%, Mn 38%, Mg 16%"}, {"frequency_cm-1": 123, "symmetry": "B3u (∥ a)", "relative_intensity": 84, "raman_active": false, "kinetic_energy": "Mn 63%, Se 37%", "motion": "stretches Mn–Se"}, {"frequency_cm-1": 129, "symmetry": "B2g", "relative_intensity": null, "raman_active": true, "kinetic_energy": "Se 59%, Mn 41%", "motion": "stretches Mn–Se"}, {"frequency_cm-1": 141, "symmetry": "B2u (∥ b)", "relative_intensity": 99, "raman_active": false, "kinetic_energy": "Se 58%, Mn 32%", "motion": "stretches Mn–Se"}, {"frequency_cm-1": 144, "symmetry": "Ag", "relative_intensity": null, "raman_active": true, "kinetic_energy": "Mn 60%, Se 40%"}, {"frequency_cm-1": 145, "symmetry": "B1u (∥ c)", "relative_intensity": 100, "raman_active": false, "kinetic_energy": "Mn 63%, Se 36%", "motion": "stretches Mn–Se"}, {"frequency_cm-1": 157, "symmetry": "B1u (∥ c)", "relative_intensity": 10, "raman_active": false, "kinetic_energy": "Se 94%"}, {"frequency_cm-1": 166, "symmetry": "B3g", "relative_intensity": null, "raman_active": true, "kinetic_energy": "Se 76%, Mn 24%", "motion": "stretches Mn–Se"}, {"frequency_cm-1": 170, "symmetry": "Ag", "relative_intensity": null, "raman_active": true, "kinetic_energy": "Se 60%, Mn 40%", "motion": "stretches Mn–Se"}, {"frequency_cm-1": 187, "symmetry": "B3u (∥ a)", "relative_intensity": 67, "raman_active": false, "kinetic_energy": "Mg 86%", "motion": "stretches Mg–Se"}, {"frequency_cm-1": 212, "symmetry": "B2u (∥ b)", "relative_intensity": 35, "raman_active": false, "kinetic_energy": "Mg 67%, Se 32%", "motion": "stretches Mg–Se"}, {"frequency_cm-1": 224, "symmetry": "B1u (∥ c)", "relative_intensity": 37, "raman_active": false, "kinetic_energy": "Mg 87%", "motion": "stretches Mg–Se"}]}, "structure": {"cell": {"a": 3.851, "b": 5.444, "c": 11.544}, "sites": [["Mg", "2a", 0, 0, 0], ["Mn", "4i", 0, 0, 0.3334], ["Se", "2d", 0.5, 0, 0.5], ["Se", "4j", 0.5, 0, 0.1676]], "relaxed_in": "r²SCAN", "starting_structure": "a calculated one from the Alexandria database"}, "ground_state": {"method": "r²SCAN", "program": "dft", "energy_above_hull_meV_per_atom": 36, "magnetic_order": "antiferromagnetic"}, "notes_on_the_results": {"notes": ["Those differ slightly, which adds to the error of any difference between the runs, and can by itself fail a check.", "HSE06 gave no electronic permittivity. The response to a field didn't converge with the k-points of our usual mesh, and no finer one was run. So PBEsol stood in for HSE06, with a U of 3.9 eV on Mn. In our tests PBEsol+U's value was 8 to 34% above HSE06's in seven magnets, and 81% in one with a narrow gap, so it doesn't compare well with another crystal's in HSE06.", "The second strongest line, at 141 cm⁻¹, is 99% as strong as the strongest, so a small error could make them change places.", "The Born charges, as means over directions and each element's atoms, are 2.51 for Mg, 2.70 for Mn and −2.64 for Se.", "The remaining notes are on the crystal's structure and ground state.", "In its magnetic order, a distortion shifts atoms by up to 0.02 Å, which is averaged out in the structure that is given.", "Without a U, the gap in r²SCAN of a compound with moments on an open d shell can be several times too narrow."]}, "run_times": {"this_property": ["r²SCAN finite-difference Γ-point phonons with their ground state (12 atoms, 100 k-points, spin-polarised): 4.5 min on 16 vCPUs (Intel Xeon).", "r²SCAN single point with Berry-phase polarisation, 13 runs (12 atoms, 8×8×8 k-mesh, spin-polarised): 43 s to 4.4 min each on 16 vCPUs, summing to 34 min.", "HSE06 single point (12 atoms, 25 k-points, spin-polarised): 63 s on 16 vCPUs (Intel Xeon).", "HSE06 DFPT permittivity and Born charges with their ground state (12 atoms, 25 k-points, spin-polarised): 15 min on 32 vCPUs (Intel Xeon).", "PBEsol+U single point (12 atoms, 36 k-points, spin-polarised): 16 s on 4 vCPUs (Intel Xeon).", "PBEsol+U single point (12 atoms, 180 k-points, spin-polarised): 5 s on 16 vCPUs (AMD EPYC).", "PBEsol+U single point with band energies, 2 runs (12 atoms, 180 k-points, spin-polarised): 16 s (bands at 43 k-points) and 31 s (bands at 103 k-points) on 16 vCPUs (Intel Xeon).", "PBEsol+U DFPT permittivity and Born charges with their ground state (12 atoms, 25 k-points, spin-polarised): 2.3 min on 16 vCPUs (Intel Xeon).", "PBEsol+U DFPT permittivity and Born charges with their ground state (12 atoms, 100 k-points, 200-point k-mesh for the density and further k-points of its own for the field's response, spin-polarised): 72 s on 16 vCPUs (AMD EPYC).", "Together these used 20 vCPU-hours."]}}